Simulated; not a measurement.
{"formula": "Y2Ru2B2C", "space_group": "C2/m", "property": "optical response and colour of a metal", "method": {"name": "r²SCAN", "program": "dft", "known_error": "In our tests on 21 metals, its reflectance near 633 nm missed the measured one by 4 percentage points in the median, but by 19 to 28 in copper, TiN and AuAl₂, and in an earlier test by 38 in VN."}, "notes": ["The spectrum is that of independent particles, without local fields or spin–orbit coupling. The free electrons' damping isn't calculated, but taken as 0.1 eV. The transitions between bands are smeared by 0.1 eV, and their lifetimes, which would smooth peaks and dips, are left out.", "A reflectance is a flat surface's at normal incidence, and the colour is that of its mirror reflection in daylight. They and ε are means over polarisations. The film is free-standing and has that mean ε, and the sunlight is AM1.5G. The sphere is far smaller than the wavelength, and a value for a range is a mean over photon energy.", "The lowest plasmon is taken as the first energy at which ε₁ rises through zero with an ε₂ under 2, or under 5 if that zero is sharp. The strongest peak of energy loss can lie far higher. Over 8 eV ε₁ often grazes zero, so the plasmon can be many eV wide, and another zero could have counted. Its energy hasn't been tested against measurement."], "structure": {"cell": {"a": 10.767, "b": 3.67, "c": 6.585, "beta": 126.69}, "sites": [["Y", "4i", 0.4365, 0, 0.6823], ["Ru", "4i", 0.2055, 0, 0.1032], ["B", "4i", 0.185, 0, 0.7486], ["C", "2a", 0, 0, 0]], "relaxed_in": "r²SCAN", "starting_structure": "a calculated one from the Alexandria database"}, "values": {"unscreened_plasma_energy_of_free_electrons_eV": 3.38, "least_unscreened_plasma_energy_over_polarisations_eV": 1.77, "polarisation_of_plasmon_and_onset": "in the direction in which the crystal conducts best", "lowest_plasmon_eV": 16.84, "interband_onset_eV": null, "reflectance_percent": {"450 nm": 43, "550 nm": 46, "633 nm": 47, "650 nm": 47}, "permittivity_at_633_nm": {"ε1": 6.1, "ε2": 18}, "interband_ε2": {"0.5 eV": 32, "0.75 eV": 22, "1 eV": 16, "1.25 eV": 13, "1.5 eV": 15, "2 eV": 17, "3 eV": 13, "5 eV": 8.2}, "colour_CIELAB": {"L*": 73, "a*": 0, "b*": 3, "C*": 3}, "sunlight_absorbed_by_an_opaque_piece_percent": 52, "daylight_through_a_10_nm_film_percent": 27, "width_of_hyperbolic_range_eV": 0.0, "absorption_of_a_small_sphere_in_water_um2_per_um3": {"400 to 700 nm": 13, "700 to 1350 nm": 6.1}, "mean_interband_ε2_from_800_to_2500_nm": 18}, "ground_state": {"method": "r²SCAN", "program": "dft", "energy_above_hull_meV_per_atom": 11, "magnetic_order": "none"}, "notes_on_the_results": {"notes": ["The free electrons' plasma energy is 3.38 eV (4.6 along b, 3.1 at 14° from a and 1.8 at 22° from c). The plasmon is given for light polarised in the direction in which the crystal conducts best. That polarisation's ε₁ first rises through zero at 1.20 eV, but with an ε₂ of 9.1 that is too damped to count as a plasmon. The lowest zero that is sharp, or has little loss, is the plasmon at 16.84 eV.", "Up to 8 eV, the mean ε₂ of the transitions between bands has local peaks of 33 at 0.5 eV and 19 at 1.8 eV. For light polarised in the direction in which the crystal conducts best, the ε₂ of the transitions between bands is already over 1 at 0.3 eV, the lowest energy that is looked at, so no onset is given. A clear window, in which it stays under 1 just above the plasmon, is looked for only where the plasmon lies under 5 eV.", "At 633 nm, by axis, ε is 0.22 + 25i at 21° from a, 8.3 + 11i at 15° from c and 9.7 + 18i along b. Depending on the polarisation, the reflectance runs from 37 to 57%, a contrast of 20 points.", "Between 0.5 and 5 eV, a small sphere of it in water absorbs with its most prominent peak at 1.18 eV, where its cross-section for each volume is 7.7 μm² per μm³ and ε is −0.67 + 9.3i for the polarisation that absorbs most. By 5 eV that cross-section has risen further, to 53. The sphere's plasmon needs ε₁ near −3.5 and a small ε₂.", "From 3.40 eV to 7.39 eV, ε₁ is negative for one polarisation and positive for another, and that is the widest of several such stretches. But to count as hyperbolic it has to be larger in size than ε₂ in both, and no such range is 0.05 eV wide. Within that stretch it comes nearest at 5.67 eV, where ε is −1.6 + 7.7i nearly perpendicular to the bc plane and 1.7 + 7.9i at 3° from c."]}, "run_times": {"this_property": ["r²SCAN single point with independent-particle optics (7 atoms, 576 k-points, 86 bands, k·p interpolation between the k-points): 81 s on 4 vCPUs (AMD EPYC)."]}}